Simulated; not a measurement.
{"formula": "YAg2GaS4", "space_group": "P1", "property": "point defect", "of": {"defect": "Zr on Y's site", "site": ["Y", "1a", 0.3793, 0.5927, 0.9736]}, "method": {"name": "HSE06 supercell at one k-point, with the atoms held where r²SCAN left them after a search in PBEsol, and corrected for its size", "program": "VASP 6.6.1, with our DFT code for the band gap and the permittivities, and pydefect 0.10.1 for the correction"}, "notes": ["Charges from +1 to −1 were calculated, in a supercell of 64 atoms whose images lie 12.2 Å apart. There, at one mean-value k-point, away from Γ, VASP relaxed twelve defect structures with PBEsol, and then, with r²SCAN, the best at each charge that the defect held. A relaxation stops, often at its first step in the second functional, once it is predicted to gain under 4 meV more in the first or 8 meV in the second, and that gain is counted. One that runs out of steps may have up to 50 meV left. The size correction (after Kumagai and Oba) uses a static permittivity of 10.6 to 13.5 by axis. Of two sites it is on the one that is lowest at a charge of +1, by 0.17 eV in PBEsol. Its other charges were started only there, and on another site its levels may differ.", "VASP then ran HSE06 on four of the defect's structures and on the perfect cell, with the atoms held. Those are the states that were stable in r²SCAN or might become so, with any other spin that lay lowest in PBEsol but that neither of the two could hold, and the hybrid hasn't tested any other charge. The valence-band top is the perfect cell's highest level, moved by r²SCAN's step from its k-point to the true top, and the gap of 1.8 eV is HSE06's by our DFT code.", "Where Zr has a partly filled d or f shell, its levels are less sure, since its structures and spins come from semilocal functionals, and a hybrid too can misplace such a shell.", "Only the nearest neighbours are listed, so longer bonds may be left out.", "The remaining notes are on the crystal's structure and ground state.", "r²SCAN puts Cu's and Ag's filled d levels too high, so such a compound's gap is typically 0.6 to 1.1 eV too narrow, and can close."], "structure": {"cell": {"a": 7.535, "b": 7.786, "c": 7.801, "alpha": 103.25, "beta": 109.99, "gamma": 112.96}, "sites": [["Ag", "1a", 0, 0, 0], ["Ag", "1a", 0.2212, 0.9388, 0.4368], ["Ag", "1a", 0.4782, 0.1818, 0.1636], ["Ag", "1a", 0.7244, 0.4127, 0.9578], ["Y", "1a", 0.3793, 0.5927, 0.9736], ["Y", "1a", 0.8565, 0.0787, 0.4417], ["Ga", "1a", 0.4332, 0.5495, 0.5205], ["Ga", "1a", 0.9695, 0.5799, 0.5732], ["S", "1a", 0.2873, 0.372, 0.1832], ["S", "1a", 0.3479, 0.3088, 0.6533], ["S", "1a", 0.3521, 0.7784, 0.6914], ["S", "1a", 0.4241, 0.8868, 0.2559], ["S", "1a", 0.812, 0.7776, 0.6268], ["S", "1a", 0.8255, 0.7899, 0.1558], ["S", "1a", 0.8793, 0.3556, 0.2738], ["S", "1a", 0.929, 0.3911, 0.7578]], "relaxed_in": "r²SCAN", "starting_structure": "a calculated one from the Alexandria database"}, "values": {"host_band_gap_eV": 1.76, "stable_charges": [1, -1], "transition_levels": [{"charges": "+1/-1", "above_valence_band_eV": 1.32, "below_conduction_band_eV": 0.44}]}, "ground_state": {"method": "r²SCAN", "program": "our DFT code", "energy_above_hull_meV_per_atom": 92, "magnetic_order": "none"}, "notes_on_the_results": {"notes": ["As the Fermi level rises through the gap, the defect's charge goes from +1 to −1. (+1/−1) lies 1.32 eV above the valence-band top and 0.44 eV below the conduction-band bottom. It takes more than one electron at once (negative U), and there the charge 0 lies 0.34 eV higher.", "Counting from the valence-band top, the study from r²SCAN's energies, in the same gap, has (+1/−1) at 1.31 eV. Not all of that study's levels are settled.", "At a charge of +1, it has 6 S at 2.43 to 2.74 Å, where Y had 6 S at 2.60 to 2.89 Å. At a charge of −1, it has 6 S at 2.39 to 2.79 Å, where Y had 6 S at 2.60 to 2.89 Å, and 2 S atoms have moved 0.7 to 0.8 Å off their sites."], "on_the_method": {"known_error": "Twenty donors' levels were 0.13 eV from measured ones on average, but the eight deeper than 0.1 eV were 0.3 off and the worst 1.2."}}, "run_times": {"this_property": ["Our DFT code, r²SCAN single point (16 atoms, 3×3×3 k-mesh): 25 s on 4 vCPUs (Intel Xeon).", "Our DFT code, HSE06 single point (16 atoms, 48 k-points): 3.5 min on 32 vCPUs (Intel Xeon).", "Our DFT code, r²SCAN single point with band energies (16 atoms, 4×4×4 k-mesh, bands at 4 k-points): 21 s on 16 vCPUs (Intel Xeon).", "Our DFT code, r²SCAN DFPT Γ-point phonons, permittivity and Born charges with their ground state (16 atoms, 4×4×4 k-mesh, further k-points of its own for the field's response): 5.7 min on 16 vCPUs (Intel Xeon).", "pydefect, finite-size charge corrections, 21 runs: 2 to 5 s each on 4 vCPUs, summing to 52 s.", "Its runs, timed or not, include those on the perfect crystal, and the semilocal search for the defect's structures."]}}